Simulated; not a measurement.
{"material": "amorphous Ga₄₃Sn₄₀Zn₁₇ oxide", "family": "amorphous oxide semiconductors", "design": {"base": "Ga", "second": "Sn", "second_percent": 40, "third": "Zn", "third_percent": 17, "fourth": null, "fourth_percent": 0}, "nominal_atomic_percent": {"Ga": 16.44, "O": 61.76, "Sn": 15.3, "Zn": 6.5}, "method": "One cell of this glass, which learned potentials quenched from the melt and DFT then relaxed. One cell's values scatter about the glass's. Springs kept the hot anions from pairing. So fast a quench leaves more disorder than a real glass has, and the composition may really crystallise or unmix. VASP then calculated the cells in r²SCAN+rVV10 at one k-point, without spin. A cell counts as relaxed if no force is over 0.15 eV/Å. A learned potential proposes how the ions follow a strain or a field, and directions in which it slides are pinned. That can leave one cell's modulus a fifth too high. The moduli are Voigt's averages, an upper bound. Neighbours are counted within 1.32 times the cation's usual distance to its three nearest anions, and their means are over the cations. The mean bond length averages each kind of bond's median. The formation energy is from the elements' crystals and molecules, whose runs had their own cutoff and k-meshes, with no correction. The electrons' responses are plain r²SCAN's. ε∞ is from our DFT code, by perturbation theory on a 3×3×3 mesh, with the cells as VASP had relaxed them. The ions' part of κ is VASP's, with Born charges from a finite field at one k-point. The spectrum is VASP's, of independent electrons on a 3×3×3 mesh, with the empty bands raised by HSE06's shift. Tauc's line is fitted where α is 30,000 to 200,000 per cm, and no gap is given where it ends well below the cells' lowest transitions. The index is at 633 nm, from our DFT code's ε∞, with that spectrum's dispersion.", "check_against_measurements": {"summary": "Against measurements on dense films and bulk glasses of oxides and oxynitrides, this method's mean error, and its root-mean-square error in a change, were: density 1% low and 5% (45 cases); Young's modulus 18% low and 21% (29 cases); index 1% high and 3% (34 cases); dielectric constant κ 3% low and 37% (76 cases); Tauc gap 13% low and 23% (31 cases, and 1 with no value). Over amorphous materials of all sorts, they were 1% high and 2% for 50 bond lengths, and 1% high and 13% for 53 coordination numbers. No formation energy or thermal conductivity was compared. Those cases had ε∞ from VASP's finite field at one k-point, so the index and κ with our DFT code's ε∞ haven't been compared with measurements.", "properties": {"density": {"bar": "met", "least_change_taken_as_resolved": "12%"}, "Young's modulus": {"bar": "missed, with an error in a change of 21% (23% among films), against a bar of 11% and 64% for predicting no change", "least_change_taken_as_resolved": "26%"}, "refractive index": {"bar": "missed, with an error in a change of 4.1% among films, against a bar of 3.5% and 19% for predicting no change", "least_change_taken_as_resolved": "7%"}, "dielectric constant κ": {"bar": "missed, with an error in a change of 37% (45% among films), against a bar of 15% and 90% for predicting no change", "least_change_taken_as_resolved": "57%"}, "mean bond length": {"bar": "missed, with an error in a change of 2.7% among films, against a bar of 2% and 22% for predicting no change", "least_change_taken_as_resolved": "4%"}, "mean coordination number": {"bar": "missed, with an error in a change of 13% (15% among films), against a bar of 10% and 69% for predicting no change", "least_change_taken_as_resolved": "17%"}}}, "atoms_in_the_cell": {"Ga": 16, "O": 61, "Sn": 15, "Zn": 7}, "density_g_per_cm3": 6.07, "mean_coordination": 5.026, "mean_bond_length_angstrom": 1.986, "formation_energy_ev_per_atom": -1.836, "static_dielectric_constant": 14.901, "refractive_index": 2.067, "electronic_dielectric_constant": 4.086, "hse06_gap_between_levels_at_gamma_ev": 2.267, "failures": ["It gave no elastic constants. They came out unstable, which this method's noise can cause."], "structure_from_the_learned_potential": {"cubic_cell_side_angstrom": 10.593, "positions_angstrom": {"Ga": [[8.214, 3.035, 8.08], [5.618, 9.91, 7.209], [5.105, 5.106, 1.903], [1.457, 1.503, 8.861], [8.528, 8.759, 5.811], [9.614, 1.6, 3.322], [10.526, 3.675, 5.877], [5.361, 4.308, 9.082], [4.459, 7.337, 10.012], [1.891, 9.323, 9.849], [6.503, 6.837, 7.592], [0.63, 7.39, 4.266], [7.651, 6.444, 3.533], [9.584, 10.249, 8.329], [6.301, 1.351, 9.789], [7.154, 9.301, 10.123]], "O": [[3.272, 9.678, 1.753], [0.128, 6.822, 2.611], [10.004, 0.256, 1.928], [9.817, 2.182, 5.142], [3.982, 6.792, 1.243], [6.397, 1.757, 4.518], [3.941, 3.179, 8.266], [1.967, 1.366, 1.27], [2.971, 8.014, 9.133], [8.346, 9.053, 8.801], [6.319, 7.083, 9.444], [5.215, 8.085, 6.995], [0.945, 8.888, 0.765], [0.588, 9.053, 8.549], [4.083, 3.334, 5.397], [9.943, 9.911, 6.404], [9.034, 3.25, 9.93], [5.838, 10.421, 8.913], [4.691, 5.812, 4.814], [9.557, 4.302, 7.495], [7.402, 5.457, 5.01], [3.83, 5.446, 9.577], [8.677, 1.276, 7.656], [4.451, 0.325, 6.261], [10.072, 4.976, 4.62], [10.492, 0.798, 9.61], [5.912, 3.913, 3.101], [8.467, 5.475, 2.137], [5.255, 1.775, 0.634], [1.073, 5.942, 8.665], [7.36, 3.076, 6.373], [0.826, 9.207, 3.964], [1.649, 4.042, 6.402], [2.384, 8.902, 6.257], [6.217, 6.789, 2.341], [8.124, 8.292, 0.997], [2.939, 6.247, 6.84], [8.08, 2.117, 2.142], [7.126, 9.991, 6.116], [5.906, 5.124, 7.458], [8.078, 7.309, 6.862], [10.435, 2.853, 2.137], [2.729, 0.338, 9.513], [3.537, 4.091, 1.706], [9.204, 6.29, 10.09], [8.73, 0.188, 4.156], [0.067, 7.192, 6.032], [6.208, 10.229, 2.611], [1.667, 4.034, 3.627], [2.386, 6.773, 4.305], [4.204, 1.471, 3.104], [5.411, 8.855, 0.272], [4.633, 8.818, 4.151], [8.412, 8.049, 4.073], [1.669, 1.254, 6.985], [1.292, 3.332, 9.147], [1.528, 1.019, 3.919], [6.589, 2.914, 8.963], [6.12, 4.847, 0.304], [7.759, 0.52, 10.572], [0.737, 5.031, 0.745]], "Sn": [[6.129, 1.895, 2.491], [1.149, 10.461, 5.599], [2.574, 4.623, 8.18], [7.974, 1.226, 5.719], [2.85, 4.915, 4.995], [7.471, 6.34, 0.497], [3.9, 7.621, 5.51], [4.927, 8.585, 2.183], [10.396, 4.827, 2.593], [5.987, 4.071, 5.229], [9.355, 1.635, 0.542], [2.607, 2.549, 2.71], [1.356, 10.216, 2.259], [1.423, 7.582, 7.513], [10.35, 4.715, 9.573]], "Zn": [[5.008, 0.201, 4.426], [3.646, 1.951, 6.769], [9.037, 5.839, 6.14], [10.062, 7.677, 0.85], [3.73, 0.629, 0.587], [2.564, 5.497, 0.766], [8.065, 9.559, 2.758]]}}, "structure_relaxed_by_dft": {"cubic_cell_side_angstrom": 10.581, "positions_angstrom": {"Ga": [[8.211, 3.032, 8.069], [5.589, 9.902, 7.207], [5.099, 5.108, 1.93], [1.462, 1.508, 8.856], [8.519, 8.769, 5.788], [9.625, 1.579, 3.33], [10.512, 3.681, 5.866], [5.348, 4.308, 9.081], [4.453, 7.324, 9.994], [1.899, 9.323, 9.834], [6.487, 6.834, 7.567], [0.599, 7.375, 4.255], [7.66, 6.432, 3.535], [9.576, 10.235, 8.325], [6.293, 1.366, 9.787], [7.151, 9.307, 10.122]], "O": [[3.272, 9.666, 1.748], [0.125, 6.81, 2.585], [9.987, 0.23, 1.927], [9.798, 2.188, 5.135], [3.98, 6.787, 1.251], [6.382, 1.723, 4.52], [3.933, 3.165, 8.268], [1.954, 1.355, 1.252], [2.969, 8.005, 9.109], [8.33, 9.039, 8.793], [6.304, 7.037, 9.428], [5.191, 8.076, 6.984], [0.946, 8.871, 0.756], [0.583, 9.045, 8.545], [4.079, 3.341, 5.401], [9.943, 9.9, 6.401], [9.032, 3.245, 9.918], [5.822, 10.425, 8.909], [4.685, 5.816, 4.776], [9.551, 4.311, 7.483], [7.399, 5.463, 5.025], [3.811, 5.436, 9.574], [8.673, 1.272, 7.645], [4.408, 0.315, 6.252], [10.063, 4.988, 4.604], [10.486, 0.799, 9.615], [5.918, 3.909, 3.124], [8.453, 5.443, 2.13], [5.249, 1.799, 0.644], [1.072, 5.939, 8.655], [7.346, 3.072, 6.363], [0.842, 9.192, 3.959], [1.652, 4.042, 6.389], [2.381, 8.892, 6.245], [6.219, 6.787, 2.345], [8.121, 8.278, 0.994], [2.947, 6.238, 6.83], [8.079, 2.109, 2.158], [7.106, 9.986, 6.118], [5.874, 5.114, 7.424], [8.061, 7.323, 6.849], [10.435, 2.839, 2.118], [2.754, 0.344, 9.483], [3.522, 4.095, 1.741], [9.188, 6.274, 10.075], [8.737, 0.158, 4.171], [0.071, 7.176, 6.04], [6.213, 10.213, 2.588], [1.647, 4.019, 3.625], [2.368, 6.76, 4.298], [4.192, 1.469, 3.107], [5.409, 8.84, 0.263], [4.623, 8.804, 4.142], [8.452, 8.031, 4.055], [1.652, 1.26, 6.973], [1.289, 3.337, 9.131], [1.5, 1.029, 3.907], [6.587, 2.929, 8.957], [6.107, 4.834, 0.318], [7.756, 0.533, 10.571], [0.738, 5.017, 0.738]], "Sn": [[6.124, 1.899, 2.503], [1.151, 10.451, 5.592], [2.572, 4.62, 8.16], [7.963, 1.224, 5.708], [2.847, 4.907, 4.972], [7.458, 6.332, 0.502], [3.882, 7.61, 5.497], [4.928, 8.58, 2.178], [10.385, 4.814, 2.579], [5.975, 4.093, 5.254], [9.353, 1.638, 0.555], [2.586, 2.534, 2.701], [1.357, 10.187, 2.251], [1.425, 7.576, 7.512], [10.341, 4.712, 9.557]], "Zn": [[4.999, 0.186, 4.424], [3.632, 1.946, 6.763], [9.036, 5.852, 6.151], [10.058, 7.656, 0.827], [3.739, 0.634, 0.577], [2.564, 5.49, 0.761], [8.085, 9.548, 2.73]]}}, "run_times": ["r²SCAN response to a field in our DFT code, 4 runs (97 to 99 atoms): 25 to 28 s each on one H100."]}